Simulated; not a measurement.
{"fragment": "CH3CH(CH)NC(CH3)NCH(CH3)CH3", "formula": "C8H15N2", "face": "CoAl(110)", "about": "Part of a network of reactions for the thermal atomic layer deposition of CoAl on itself. The slab was cut from the crystal at rev-vdW-DF2's lattice (a = 2.839 Å), and is 6.2 Å thick, with its lowest 50% of atoms held and Al and Co outermost. It's the face that NiAl and RhAl have lowest in rev-vdW-DF2, and its surface energy is 5% above that of CoAl's own lowest, (210), at the middle of the film's range of chemical potentials. In rev-vdW-DF2's tests of this slab with Cl, CO and an adatom, a finer k-mesh than the energies' moved an energy of adsorption by up to 0.02 eV (0.8%), a wider cell (where the site was the same) by 0.006 eV (0.3%), and more held layers by 0.04 eV (1.9%), where the percentages are of those energies' mean size. The clean slab has no moment in rev-vdW-DF2, but r²SCAN+rVV10 has a magnetic state that is 41 meV an atom lower, which isn't used.", "method": "Plane-wave PAW DFT. rev-vdW-DF2 made the structures and vibrations, from starts that learned potentials proposed, and r²SCAN+rVV10, optB88-vdW and RPBE are single points on those structures. optB88-vdW is close kin to rev-vdW-DF2, so their agreement shows little, and RPBE has no dispersion, so it binds large fragments too weakly. A star marks what is adsorbed. Each fragment is alone in its cell on a clean face, where a film that grows is crowded and rough. Energies are electronic, with no zero-point energy unless they say so. The slab is Al56Co56, with its lowest 56 atoms held, in a cell of 1.60 nm² by 25 Å, with a dipole correction. Its k-mesh is 2×2 shifted for structures and 2×2 shifted for energies, which are extrapolated from a Gaussian smearing of 0.2 eV. Each energy had a search for lower electronic states. rev-vdW-DF2's also tested for a magnet, and the other methods have spin only where it found one. Free molecules and solids were relaxed in rev-vdW-DF2 too, in cells and meshes of their own, and each method has one cutoff for them and the slab. Atoms count as bonded within 1.22 times the sum of their covalent radii plus 0.1 Å, and hollows of different stacking aren't told apart. Wavenumbers are with the slab held still, so by the reduced mass the stretch of a bond to one of its atoms is too low, by up to about half where that atom is much the lighter.", "search": "The learned potential PET-MAD relaxed 112 starts, which were made by docking it at random sites. It then tried 96 changes to the lowest. Another learned potential relaxed 144 more starts. DFT relaxed 4 of the proposed structures.", "known_errors": ["Against 9 binding energies of H, O and small molecules on Ru, Rh and Ir, derived from measurements, the mean absolute error was 0.33 eV (29% of the mean size) in rev-vdW-DF2, 0.49 (43%) in r²SCAN+rVV10, 0.33 (29%) in optB88-vdW and 0.29 (25%) in RPBE. In rev-vdW-DF2, all of them were too strong. RPBE's error is mostly that of NH₃ and two alkanes, which it binds too weakly or not at all. In rev-vdW-DF2, 7 differences between them of over 0.2 eV (0.61 on average) were 25% off, and 100% had the right sign. So rev-vdW-DF2 missed our pass mark (0.2 eV and 25%, with differences under 50% off and 85% right in sign). Trends between faces are barely tested. No measured case had a halogen, a precursor or a large ligand, or was on Mo or a compound.", "A random 75 early fragments were searched again, about three times as hard and from another seed. In rev-vdW-DF2 that found a state over 0.1 eV lower (3% of a mean formation energy) in 6 of them, by at most 0.8 eV. The larger ones among them had had about 50 to 65 starts on PET-MAD, where later ones have 112."], "first_starts_that_became_something_else_on_PET-MAD": {"CH3CH(CH3)NC(CH3)NC(CH2)CH3*": 5, "cyclo[C(CH3)N(CH(CH3)2)CHCH(CH3)N]*": 4, "CH3CH(C)NC(CH3)NCH(CH3)CH3* + H*": 4, "CH3CH(CH3)NC(CH3)NC(CH)CH3* + H*": 3, "others": 8}, "formation_energy_eV": {"reaction": "8 CH4(g) + 2 NH3(g) → CH3CH(CH)NC(CH3)NCH(CH3)CH3* + 11.5 H2(g)", "rev-vdW-DF2": 5.7, "r²SCAN+rVV10": 6.4, "optB88-vdW": 5.64, "RPBE": 9.49, "range": "3.85 eV, 57% of their mean size (0.76 eV without RPBE)", "signs": "agree"}, "in_rev-vdW-DF2": {"bonded": "C to 1 Al and 1 Co; N to 1 Al and 1 Co (×2); C to 1 Co", "bonds_to_the_slab_Å": {"C1–Co(s)": [1.91], "C1–Al(s)": [2.08], "N9–Al(s)": [1.97], "N9–Co(s)": [2.01], "C10–Co(s)": [2.02], "N15–Al(s)": [1.98], "N15–Co(s)": [2.03]}, "own_bonds_Å": {"C1–C3": 1.55, "C3–C5": 1.53, "C3–N9": 1.5, "N9–C10": 1.4, "C10–C11": 1.51, "C10–N15": 1.45, "N15–C16": 1.51, "C16–C18": 1.52, "C16–C22": 1.53}, "bader_charge_e": -2.0, "bader_charges_e": {"C1": -0.78, "C3": 0.29, "C5": 0.03, "N9": -1.28, "C10": 0.56, "C11": 0.02, "N15": -1.23, "C16": 0.31, "C18": 0.02, "C22": 0.01}, "work_function_eV": {"clean": 5.01, "with_it": 4.22}, "d_band_centre_of_the_bonded_atoms_when_clean_eV": -0.72, "largest_move_of_a_slab_atom_Å": 0.24, "wavenumbers_cm-1": "69 82 92 105 159 188 208 217 231 233 244 266 277 306 329 355 383 399 436 457 496 541 586 599 613 649 766 806 843 878 892 919 926 957 981 1005 1025 1060 1093 1109 1126 1144 1153 1232 1248 1270 1278 1325 1342 1344 1352 1365 1418 1422 1427 1429 1433 1443 1445 1456 2855 2892 2921 2923 2930 2941 2945 2993 2994 3005 3012 3018 3021 3025 3027", "poses_and_their_eV_above_it_on_the_structures_mesh": [["C to 1 Al and 1 Co; N to 1 Al and 1 Co (×2); C to 1 Co", 0.0], ["C to 1 Al and 2 Co; N to 1 Al and 1 Co (×2); C to 1 Co", 0.06], ["C to 1 Al and 1 Co; N to 1 Al and 1 Co; N to 1 Co", 0.3]], "structure_Å": "C1 0.00 0.00 1.32; H2 -0.03 -0.88 1.98; C3 -0.31 1.23 2.21; H4 -1.37 1.20 2.54; C5 0.59 1.19 3.45; H6 1.65 1.25 3.15; H7 0.37 2.02 4.13; H8 0.43 0.24 3.99; N9 -0.04 2.50 1.47; C10 -0.68 3.72 1.77; C11 -1.74 3.74 2.86; H12 -2.43 2.90 2.74; H13 -2.32 4.67 2.80; H14 -1.29 3.68 3.86; N15 0.05 4.95 1.52; C16 0.67 5.68 2.69; H17 1.32 6.43 2.20; C18 1.58 4.79 3.53; H19 1.00 4.08 4.13; H20 2.16 5.41 4.22; H21 2.27 4.23 2.89; C22 -0.32 6.48 3.54; H23 -1.02 7.05 2.90; H24 0.24 7.21 4.15; H25 -0.90 5.86 4.23; Al(s) -1.21 0.76 -0.20; Co(s) 1.23 -0.12 -0.14; Al(s) 1.31 2.34 0.05; Co(s) -1.09 3.16 -0.12; Al(s) -1.09 5.75 0.12; Co(s) 1.22 4.81 -0.14"}, "doubts": ["Some of these results are doubtful; see the notes after them."], "notes_on_the_results": {"doubts": ["It had the program's warning on its electronic state: unconfirmed nonmagnetic state."]}, "run_times": ["a search for a fragment's poses with the learned potential PET-MAD (137 atoms): 906 s on 16 vCPUs (AMD EPYC).", "relaxations with a learned potential, and not DFT (137 atoms): 22 s on one shared H100.", "rev-vdW-DF2 relaxation of a slab, 5 runs (112 to 137 atoms): 90 to 182 s each on 16 vCPUs (AMD EPYC).", "rev-vdW-DF2 single point on a slab, with a search for lower electronic states, 4 runs (112 to 137 atoms): 39 to 4,599 s each on 16 vCPUs (AMD EPYC, Intel Xeon).", "r²SCAN+rVV10 single point on a slab, with a search for lower electronic states, 2 runs (112 to 137 atoms): 229 to 258 s each on 16 vCPUs (AMD EPYC).", "optB88-vdW single point on a slab, with a search for lower electronic states, 2 runs (112 to 137 atoms): 49 to 59 s each on 16 vCPUs (AMD EPYC).", "RPBE single point on a slab, with a search for lower electronic states, 2 runs (112 to 137 atoms): 37 to 49 s each on 16 vCPUs (AMD EPYC, Intel Xeon).", "rev-vdW-DF2 force constants of an adsorbate by finite differences in the DFT code, 5 runs (137 atoms): 645 to 1,177 s each on 16 vCPUs (AMD EPYC, Intel Xeon)."]}